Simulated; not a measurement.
{"formula": "NaTa(BO3)2", "space_group": "R-3", "property": "band gap", "method": {"name": "HSE06, without phonons or spin–orbit coupling, but for the values that name the coupling", "program": "dft"}, "notes": ["The change that spin–orbit coupling makes to the gap is from HSE06 made self-consistent with it.", "Coordinates of k are in the reciprocal axes of the conventional cell."], "values": {"band_gap_eV": 5.69, "gap_type": "indirect", "valence_top_at": "zone-boundary point k = (0.5, 0, 0.5)", "conduction_bottom_at": "zone-boundary point k = (0, 0, 1.5)", "least_direct_gap_eV": 6.03, "least_direct_gap_at": "zone-boundary point k = (0, 0.5, 1)", "band_gap_with_spin_orbit_eV": 5.65, "least_direct_gap_with_spin_orbit_eV": 5.99}, "structure": {"cell": {"a": 4.904, "c": 15.744}, "sites": [["Na", "3a", 0, 0, 0], ["Ta", "3b", 0, 0, 0.5], ["B", "6c", 0, 0, 0.2399], ["O", "18f", 0.0295, 0.4198, 0.9065]], "relaxed_in": "r²SCAN", "starting_structure": "a calculated one from the Alexandria database"}, "ground_state": {"method": "r²SCAN", "program": "dft", "energy_above_hull_meV_per_atom": 20, "band_gap_eV": 4.53, "band_gap_with_spin_orbit_eV": 4.47, "magnetic_order": "none"}, "notes_on_the_results": {"on_the_method": {"known_error": "In our tests on 35 oxides of early transition metals to which it gave over 4 eV, HSE06's gap was always wider than the measured one, mostly an edge of absorption, by 1.0 eV on average."}}, "run_times": {"this_property": ["HSE06 single point with band energies, 2 runs (10 atoms): 6 s (4×4×4 k-mesh, bands at 1 k-point) and 11 s (50 k-points, bands at 2 k-points) on 16 vCPUs.", "HSE06+SOC single point with band energies (10 atoms, 50 k-points, bands at 2 k-points): 79 s on 16 vCPUs (Intel Xeon).", "Together these used 26 vCPU-minutes."]}}